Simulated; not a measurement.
{"material": "amorphous Mg₅₃Mo₂₆Ni₂₁", "family": "amorphous metals", "design": {"base": "Mg", "second": "Mo", "second_percent": 26, "third": "Ni", "third_percent": 21, "fourth": null, "fourth_percent": 0}, "nominal_atomic_percent": {"Mg": 53.0, "Mo": 26.0, "Ni": 21.0}, "method": "One cell of this glass, which learned potentials quenched from the melt and DFT then relaxed. One cell's values scatter about the glass's. So fast a quench leaves more disorder than a real glass has, and the composition may really crystallise or unmix. VASP then calculated the cells in r²SCAN at one k-point, without spin. A cell counts as relaxed if no force is over 0.15 eV/Å. For the moduli, our DFT code relaxed the atoms of this cell further, to a tolerance of 0.01 eV/Å, in r²SCAN at one k-point, at VASP's volume and with spin treated as in VASP. No atom moved by more than 0.05 Å. Our DFT code then relaxed the atoms again under each of six strains, at ±1%. A cell gives no moduli if an atom then moves by over 0.15 Å. One k-point is coarse for a metal, so a finer mesh could move the moduli either way. The moduli are Voigt's averages, an upper bound. Neighbours are counted within the mean of their solid-angle shells, and their means are over the atoms. The mean bond length averages each kind of bond's median. The formation energy is from the elements' crystals and molecules, whose runs had their own cutoff and k-meshes, with no correction.", "check_against_measurements": {"summary": "Against measurements on amorphous metals, this method's mean error, and its root-mean-square error in a change, were: density 3% high and 9% (31 cases); Young's modulus 9% low and 17% (58 cases, and 2 with no value). Over amorphous materials of all sorts, they were 1% high and 2% for 50 bond lengths, and 1% high and 13% for 53 coordination numbers. No formation energy or thermal conductivity was compared. Magnetisations were compared almost only for alloys rich in Fe, Co and Ni. The spins start parallel, so a dilute alloy can keep a moment here and really be no ferromagnet, as Co₄₅Y₅₅ did, with 0.12 T. Moduli for which DFT relaxed the atoms under strain, as here, weren't compared with measurements. In those that were, a learned potential proposed how the atoms shift, which relaxes them less fully, and so gives stiffer values. So this record's method is probably further below measured moduli, on average, than that comparison shows.", "properties": {"density": {"bar": "missed, with an error in a change of 9%, against a bar of 5.5% and 80% for predicting no change", "least_change_taken_as_resolved": "10%"}, "Young's modulus": {"bar": "unchecked", "least_change_taken_as_resolved": "22%"}}}, "caution": "Some of these results are doubtful; see the notes after them.", "atoms_in_the_cell": {"Mg": 53, "Mo": 26, "Ni": 21}, "density_g_per_cm3": 4.822, "youngs_modulus_gpa": 55.385, "mean_coordination": 12.26, "mean_bond_length_angstrom": 2.89, "formation_energy_ev_per_atom": 0.149, "bulk_modulus_gpa": 72.236, "shear_modulus_gpa": 20.181, "failures": [], "structure_from_the_learned_potential": {"cubic_cell_side_angstrom": 12.046, "positions_angstrom": {"Mg": [[2.753, 2.607, 2.715], [6.397, 0.759, 6.58], [5.538, 2.109, 3.398], [7.512, 9.299, 2.234], [11.421, 1.682, 7.25], [0.973, 2.131, 4.828], [4.909, 2.842, 10.501], [7.242, 3.007, 8.514], [1.197, 6.35, 7.611], [5.445, 5.584, 11.143], [6.32, 3.768, 5.575], [10.205, 10.333, 6.709], [1.537, 4.909, 4.74], [6.676, 3.462, 1.011], [4.97, 8.279, 4.511], [3.158, 4.835, 9.041], [2.197, 2.817, 11.876], [4.695, 11.214, 3.368], [8.708, 2.648, 11.066], [6.346, 0.348, 10.336], [5.082, 10.34, 0.427], [3.491, 0.807, 5.6], [3.984, 5.72, 6.39], [4.538, 5.005, 3.532], [0.039, 10.469, 1.665], [7.229, 10.413, 8.328], [9.553, 5.007, 4.172], [1.062, 11.481, 6.37], [8.271, 7.642, 4.935], [9.712, 6.926, 1.75], [4.884, 7.34, 1.503], [9.063, 0.635, 8.712], [10.939, 7.48, 6.106], [2.701, 6.192, 11.446], [7.221, 0.37, 1.303], [7.167, 5.786, 2.771], [2.525, 9.211, 2.57], [2.066, 7.712, 4.999], [10.043, 9.511, 3.582], [7.237, 10.183, 5.363], [8.263, 0.582, 4.082], [0.288, 7.59, 0.455], [1.99, 1.572, 8.681], [11.14, 0.018, 4.183], [2.198, 5.744, 2.029], [11.303, 4.322, 6.412], [4.402, 2.81, 7.533], [11.653, 4.259, 2.317], [8.923, 2.632, 6.11], [7.917, 10.034, 11.38], [0.364, 3.966, 9.445], [11.971, 7.3, 3.38], [10.154, 11.994, 11.661]], "Mo": [[8.408, 5.53, 6.974], [4.634, 9.794, 9.415], [6.678, 7.915, 9.886], [11.73, 11.485, 9.084], [2.142, 8.285, 9.67], [9.708, 7.743, 10.803], [2.495, 11.993, 1.393], [8.155, 5.441, 9.944], [6.252, 5.641, 8.229], [11.375, 2.685, 0.004], [2.418, 9.822, 11.667], [11.478, 8.503, 8.721], [10.355, 5.865, 8.641], [3.519, 0.166, 10.766], [10.315, 5.253, 11.343], [11.888, 9.741, 10.832], [7.667, 7.099, 12.037], [0.047, 1.334, 1.829], [6.078, 8.013, 7.2], [9.652, 2.001, 1.988], [2.158, 10.663, 8.961], [4.658, 10.438, 6.824], [4.499, 1.253, 0.759], [0.977, 0.228, 11.245], [8.62, 7.826, 8.047], [3.392, 8.525, 7.28]], "Ni": [[0.199, 6.598, 10.161], [9.563, 10.031, 9.353], [9.542, 11.529, 2.018], [1.906, 3.685, 6.981], [1.716, 11.698, 3.69], [9.819, 3.443, 8.696], [9.956, 9.306, 0.708], [8.016, 3.146, 3.397], [4.388, 7.117, 9.054], [4.358, 8.146, 11.237], [11.117, 1.735, 9.865], [4.176, 4.058, 0.919], [4.47, 0.326, 8.42], [0.42, 9.68, 4.59], [9.073, 4.364, 1.261], [0.582, 4.922, 12.03], [2.882, 10.129, 5.116], [6.374, 6.204, 5.439], [10.546, 2.576, 4.138], [3.518, 3.327, 5.178], [0.973, 9.095, 7.009]]}}, "structure_relaxed_by_dft": {"cubic_cell_side_angstrom": 11.998, "positions_angstrom": {"Mg": [[2.761, 2.592, 2.699], [6.383, 0.781, 6.49], [5.583, 2.174, 3.372], [7.448, 9.197, 2.227], [11.427, 1.66, 7.155], [1.006, 2.135, 4.784], [4.951, 2.848, 10.406], [7.212, 2.984, 8.408], [1.185, 6.303, 7.579], [5.37, 5.578, 11.097], [6.283, 3.807, 5.572], [10.115, 10.197, 6.707], [1.535, 4.902, 4.714], [6.762, 3.591, 0.99], [4.938, 8.244, 4.489], [3.134, 4.765, 8.977], [2.191, 2.818, 11.826], [4.771, 11.195, 3.343], [8.659, 2.592, 10.969], [6.358, 0.336, 10.348], [5.05, 10.312, 0.436], [3.516, 0.834, 5.483], [3.946, 5.771, 6.397], [4.558, 5.025, 3.528], [0.067, 10.371, 1.707], [7.147, 10.397, 8.294], [9.624, 5.035, 4.154], [1.201, 11.399, 6.41], [8.253, 7.627, 4.982], [9.706, 6.965, 1.703], [4.934, 7.289, 1.501], [9.007, 0.607, 8.566], [10.884, 7.36, 6.078], [2.66, 6.134, 11.332], [7.288, 0.369, 1.268], [7.198, 5.834, 2.843], [2.593, 9.179, 2.533], [2.054, 7.718, 4.999], [9.98, 9.491, 3.554], [7.168, 10.169, 5.336], [8.289, 0.575, 4.008], [0.299, 7.559, 0.369], [1.994, 1.549, 8.701], [11.141, 0.001, 4.277], [2.235, 5.685, 1.986], [11.272, 4.296, 6.4], [4.365, 2.776, 7.479], [11.684, 4.191, 2.276], [8.899, 2.615, 6.031], [7.856, 9.932, 11.358], [0.372, 3.907, 9.403], [11.971, 7.3, 3.314], [10.0, 11.937, 11.541]], "Mo": [[8.401, 5.425, 6.956], [4.533, 9.799, 9.457], [6.569, 7.926, 9.875], [11.655, 11.434, 8.982], [2.051, 8.27, 9.634], [9.599, 7.646, 10.68], [2.5, 11.947, 1.368], [8.041, 5.324, 9.914], [6.203, 5.645, 8.22], [11.334, 2.571, 11.974], [2.359, 9.846, 11.7], [11.313, 8.367, 8.76], [10.274, 5.739, 8.662], [3.57, 0.242, 10.822], [10.217, 5.12, 11.294], [11.749, 9.764, 10.783], [7.617, 7.008, 11.982], [0.025, 1.27, 1.891], [5.925, 8.075, 7.207], [9.646, 2.044, 1.914], [2.099, 10.674, 9.038], [4.597, 10.436, 6.817], [4.582, 1.369, 0.752], [0.907, 0.224, 11.277], [8.435, 7.772, 7.957], [3.216, 8.56, 7.295]], "Ni": [[0.268, 6.477, 10.094], [9.47, 10.02, 9.346], [9.698, 11.537, 2.01], [1.888, 3.627, 6.937], [1.732, 11.67, 3.673], [9.797, 3.344, 8.602], [9.963, 9.301, 0.594], [8.048, 3.197, 3.431], [4.273, 7.052, 9.055], [4.25, 8.12, 11.244], [11.066, 1.67, 9.76], [4.233, 3.941, 0.938], [4.48, 0.347, 8.469], [0.425, 9.662, 4.59], [9.117, 4.449, 1.361], [0.543, 4.886, 11.948], [2.923, 10.14, 5.035], [6.336, 6.251, 5.504], [10.56, 2.546, 4.12], [3.548, 3.349, 5.144], [0.774, 9.043, 7.018]]}}, "notes_on_the_results": {"known_limit": "A later test found that the cells of amorphous Mg₅₃Mo₂₆Ni₂₁ have partly unmixed. On average, Mo is 42% of the atoms in a cell's richer half and 7% in the other, where a random mix would give about 33% and 19%. The means over the cells may therefore depend on their size, and needn't be a uniform film's."}, "run_times": ["tight r²SCAN relaxation in our DFT code, 6 runs (100 atoms): 39 to 207 s each on 16 vCPUs (AMD EPYC, Intel Xeon).", "r²SCAN relaxations in our DFT code at a strain of each sign, 21 runs (100 atoms): 81 to 251 s each on 16 vCPUs (AMD EPYC, Intel Xeon)."]}